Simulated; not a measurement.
{"material": "amorphous B₅₆Ge₃₈Si₆ oxide", "family": "silicate glasses and oxynitrides", "design": {"base": "B", "second": "Ge", "second_percent": 38, "third": "Si", "third_percent": 6, "fourth": null, "fourth_percent": 0, "nitrogen": 0}, "nominal_atomic_percent": {"B": 20.59, "Ge": 13.97, "O": 63.24, "Si": 2.21}, "method": "One cell of this glass, which learned potentials quenched from the melt and DFT then relaxed. One cell's values scatter about the glass's. Springs kept the hot anions from pairing. So fast a quench leaves more disorder than a real glass has, and the composition may really crystallise or unmix. VASP then calculated the cells in r²SCAN+rVV10 at one k-point, without spin. A cell counts as relaxed if no force is over 0.15 eV/Å. A learned potential proposes how the ions follow a strain or a field, and directions in which it slides are pinned. That can leave one cell's modulus a fifth too high. The moduli are Voigt's averages, an upper bound. Neighbours are counted within 1.32 times the cation's usual distance to its three nearest anions, and their means are over the cations. The mean bond length averages each kind of bond's median. The formation energy is from the elements' crystals and molecules, whose runs had their own cutoff and k-meshes, with no correction. The electrons' responses are plain r²SCAN's. The spectrum is of independent electrons on a finer mesh, with the empty bands raised by HSE06's shift. Tauc's line is fitted where α is 30,000 to 200,000 per cm, and no gap is given where it ends well below the cells' lowest transitions. The index is at 633 nm, from ε∞ in a finite field, with that spectrum's dispersion.", "check_against_measurements": {"summary": "Against measurements on dense films and bulk glasses of oxides and oxynitrides, this method's mean error, and its root-mean-square error in a change, were: density 1% low and 5% (45 cases); Young's modulus 18% low and 21% (29 cases); index 1% high and 3% (34 cases); dielectric constant κ 3% low and 37% (76 cases); Tauc gap 13% low and 23% (31 cases, and 1 with no value). Over amorphous materials of all sorts, they were 1% high and 2% for 50 bond lengths, and 1% high and 13% for 53 coordination numbers. No formation energy or thermal conductivity was compared.", "properties": {"density": {"bar": "met", "least_change_taken_as_resolved": "12%"}, "Young's modulus": {"bar": "missed, with an error in a change of 21% (23% among films), against a bar of 11% and 64% for predicting no change", "least_change_taken_as_resolved": "26%"}, "refractive index": {"bar": "missed, with an error in a change of 4.1% among films, against a bar of 3.5% and 19% for predicting no change", "least_change_taken_as_resolved": "7%"}, "dielectric constant κ": {"bar": "missed, with an error in a change of 37% (45% among films), against a bar of 15% and 90% for predicting no change", "least_change_taken_as_resolved": "57%"}, "Tauc gap": {"bar": "missed, with an error in a change of 23%, against a bar of 9% and 39% for predicting no change", "least_change_taken_as_resolved": "26%"}, "mean bond length": {"bar": "missed, with an error in a change of 2.7% among films, against a bar of 2% and 22% for predicting no change", "least_change_taken_as_resolved": "4%"}, "mean coordination number": {"bar": "missed, with an error in a change of 13% (15% among films), against a bar of 10% and 69% for predicting no change", "least_change_taken_as_resolved": "17%"}}}, "atoms_in_the_cell": {"B": 20, "Ge": 14, "O": 62, "Si": 2}, "density_g_per_cm3": 2.662, "youngs_modulus_gpa": 37.325, "mean_coordination": 3.472, "mean_bond_length_angstrom": 1.555, "formation_energy_ev_per_atom": -2.178, "static_dielectric_constant": 4.277, "refractive_index": 1.524, "tauc_gap_ev": 5.721, "bulk_modulus_gpa": 23.769, "shear_modulus_gpa": 15.071, "electronic_dielectric_constant": 2.291, "hse06_gap_between_levels_at_gamma_ev": 4.81, "failures": [], "structure_from_the_learned_potential": {"cubic_cell_side_angstrom": 11.321, "positions_angstrom": {"B": [[10.622, 6.38, 6.442], [7.074, 9.082, 1.109], [10.888, 10.198, 9.317], [0.634, 3.665, 9.068], [2.575, 0.023, 0.575], [10.017, 2.981, 0.43], [8.257, 2.733, 2.119], [4.413, 3.737, 0.34], [0.117, 7.844, 8.325], [7.492, 4.705, 8.366], [7.881, 1.037, 4.018], [0.25, 4.182, 5.758], [7.599, 8.58, 9.87], [9.776, 6.167, 1.897], [9.487, 3.793, 9.546], [4.404, 5.302, 2.176], [5.507, 1.478, 8.978], [7.918, 6.934, 8.047], [2.191, 5.72, 2.984], [11.308, 4.707, 3.542]], "Ge": [[6.188, 1.745, 0.411], [7.171, 1.035, 6.651], [8.655, 9.669, 3.415], [0.801, 7.328, 0.996], [2.932, 2.184, 8.235], [8.159, 7.088, 5.231], [11.296, 0.463, 0.155], [7.922, 9.616, 7.3], [10.218, 0.124, 6.944], [0.238, 9.953, 2.537], [4.902, 10.489, 1.693], [1.435, 1.578, 5.725], [4.527, 4.697, 8.868], [7.289, 5.308, 2.962]], "O": [[3.655, 3.714, 7.726], [11.232, 0.699, 5.655], [4.148, 1.379, 9.201], [4.688, 2.543, 0.934], [3.841, 4.763, 1.03], [4.15, 10.89, 3.239], [7.685, 7.815, 6.95], [0.815, 9.062, 1.144], [2.56, 1.067, 6.951], [7.474, 2.754, 0.871], [5.744, 5.517, 2.198], [0.189, 5.352, 6.496], [10.53, 7.319, 7.439], [3.58, 6.14, 9.137], [7.165, 8.683, 11.124], [5.978, 1.754, 7.694], [10.902, 0.083, 1.824], [6.683, 10.632, 6.694], [6.196, 0.236, 1.273], [8.231, 5.683, 7.668], [7.755, 7.308, 9.325], [8.818, 1.116, 7.33], [2.342, 1.404, 4.256], [10.334, 9.173, 3.496], [1.217, 4.852, 9.411], [11.223, 11.102, 8.323], [7.196, 1.704, 5.046], [8.21, 9.492, 1.74], [5.836, 9.012, 1.73], [1.363, 7.316, 8.421], [1.683, 6.843, 2.412], [3.549, 5.632, 3.182], [1.385, 2.523, 8.986], [8.43, 6.375, 2.091], [8.135, 1.458, 2.8], [2.347, 0.722, 1.745], [7.766, 8.533, 4.406], [1.774, 6.872, 10.967], [10.916, 2.111, 11.148], [9.656, 2.89, 1.706], [10.423, 6.878, 0.909], [4.759, 3.845, 10.348], [6.147, 4.941, 8.285], [9.498, 9.852, 6.616], [7.839, 3.723, 3.091], [10.596, 3.608, 8.769], [1.588, 10.286, 3.592], [9.568, 3.976, 10.892], [7.107, 5.871, 4.656], [8.191, 3.761, 9.006], [10.818, 4.024, 4.625], [11.015, 8.849, 9.137], [7.814, 9.658, 9.049], [1.103, 3.232, 6.214], [3.662, 10.523, 0.437], [6.366, 1.346, 10.017], [1.631, 0.127, 10.927], [1.371, 4.746, 3.475], [8.323, 11.083, 4.365], [10.497, 5.334, 2.686], [9.792, 6.538, 5.359], [10.395, 10.636, 10.503]], "Si": [[1.987, 6.268, 9.491], [2.631, 0.173, 3.25]]}}, "structure_relaxed_by_dft": {"cubic_cell_side_angstrom": 11.248, "positions_angstrom": {"B": [[10.503, 6.343, 6.428], [7.147, 9.008, 1.126], [10.771, 10.213, 9.27], [0.609, 3.561, 9.047], [2.631, 11.221, 0.524], [10.023, 2.998, 0.455], [8.18, 2.717, 2.074], [4.346, 3.577, 0.371], [0.018, 7.805, 8.349], [7.416, 4.659, 8.314], [7.798, 1.054, 3.958], [0.202, 4.155, 5.727], [7.636, 8.518, 9.808], [9.656, 6.168, 1.876], [9.405, 3.741, 9.498], [4.297, 5.212, 2.158], [5.483, 1.453, 8.874], [7.906, 6.865, 7.977], [2.106, 5.778, 3.009], [11.179, 4.686, 3.499]], "Ge": [[6.207, 1.683, 0.334], [7.088, 1.029, 6.551], [8.676, 9.65, 3.435], [0.753, 7.345, 1.04], [2.91, 2.112, 8.186], [8.071, 7.048, 5.177], [0.064, 0.53, 0.176], [7.856, 9.546, 7.226], [10.145, 0.123, 6.829], [0.313, 9.956, 2.563], [4.963, 10.377, 1.649], [1.447, 1.566, 5.633], [4.47, 4.653, 8.854], [7.18, 5.267, 2.923]], "O": [[3.605, 3.665, 7.709], [11.184, 0.66, 5.535], [4.135, 1.316, 9.156], [4.65, 2.35, 0.883], [3.702, 4.522, 1.12], [4.261, 10.898, 3.186], [7.598, 7.742, 6.89], [0.829, 9.08, 1.126], [2.562, 1.03, 6.861], [7.389, 2.806, 0.833], [5.647, 5.41, 2.126], [0.132, 5.305, 6.497], [10.375, 7.267, 7.444], [3.501, 6.08, 9.128], [7.26, 8.608, 11.077], [5.886, 1.76, 7.574], [10.905, 0.166, 1.855], [6.602, 10.551, 6.613], [6.269, 0.117, 1.084], [8.171, 5.604, 7.582], [7.819, 7.246, 9.259], [8.743, 1.125, 7.203], [2.398, 1.468, 4.177], [10.359, 9.17, 3.555], [1.174, 4.748, 9.424], [11.11, 11.084, 8.246], [7.067, 1.714, 4.951], [8.276, 9.452, 1.757], [5.903, 8.905, 1.754], [1.248, 7.25, 8.502], [1.528, 6.926, 2.542], [3.475, 5.72, 3.114], [1.366, 2.424, 8.938], [8.313, 6.378, 2.102], [7.999, 1.426, 2.712], [2.406, 0.699, 1.683], [7.729, 8.527, 4.387], [1.749, 6.726, 11.022], [11.041, 2.222, 11.152], [9.593, 2.82, 1.698], [10.289, 6.945, 0.929], [4.754, 3.808, 10.335], [6.078, 4.932, 8.246], [9.437, 9.765, 6.533], [7.804, 3.709, 3.071], [10.501, 3.504, 8.719], [1.704, 10.251, 3.582], [9.516, 3.965, 10.843], [6.988, 5.847, 4.612], [8.103, 3.723, 8.981], [10.688, 4.021, 4.591], [10.85, 8.855, 9.107], [7.777, 9.606, 8.976], [1.065, 3.198, 6.154], [3.698, 10.366, 0.414], [6.403, 1.345, 9.86], [1.679, 0.098, 10.807], [1.322, 4.754, 3.461], [8.34, 11.081, 4.367], [10.394, 5.274, 2.585], [9.717, 6.526, 5.31], [10.315, 10.707, 10.456]], "Si": [[1.915, 6.177, 9.512], [2.727, 0.22, 3.203]]}}, "run_times": ["melt and quench on the learned potential PET-MAD-S 1.6 (with VASP's single points, to correct its pressure), 6 runs (98 to 103 atoms): 5,694 to 9,894 s each on 4 vCPUs (AMD EPYC).", "r²SCAN+rVV10 relaxation in VASP, 6 runs (98 to 103 atoms): 815 to 1,873 s each on 16 vCPUs (AMD EPYC, Intel Xeon).", "r²SCAN response to a field in VASP, 4 runs (98 atoms): 1,166 to 2,004 s each on 16 vCPUs (AMD EPYC, Intel Xeon).", "r²SCAN response to a field in VASP (again, by damped steps, as the Born charges had missed their sum rule), 3 runs (98 atoms): 1,583 to 6,452 s each on 16 vCPUs (AMD EPYC, Intel Xeon).", "r²SCAN+rVV10 force constants in VASP, 4 runs (98 atoms): 1,018 to 1,600 s each on 16 vCPUs (AMD EPYC, Intel Xeon).", "r²SCAN+rVV10 elastic constants in VASP, 5 runs (98 to 103 atoms): 1,672 to 2,827 s each on 16 vCPUs (AMD EPYC, Intel Xeon).", "HSE06 levels in VASP, 4 runs (98 atoms): 107 to 285 s each on 16 vCPUs (AMD EPYC, Intel Xeon).", "r²SCAN optical spectrum in VASP, 4 runs (98 atoms): 627 to 1,222 s each on 16 vCPUs (AMD EPYC, Intel Xeon).", "r²SCAN+rVV10 elastic constants in VASP, with no result: 2,733 s on 16 vCPUs (AMD EPYC)."]}